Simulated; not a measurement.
{"formula": "BaIn2O4", "space_group": "P2_1/c", "property": "point defect", "of": {"defect": "O vacancy", "site": ["O", "4e", 0.0914, 0.6948, 0.4463]}, "method": {"name": "r²SCAN supercell at one k-point, searched from several starting structures in PBEsol, corrected for its size, and set against HSE06's band edges, with the energies of the states that are stable or nearly so from a larger supercell of 224 atoms", "program": "VASP 6.6.1, with our DFT code for the band edges and the permittivity, and pydefect 0.10.1 for the correction", "known_error": "Seven anion vacancies' levels were 0.6 eV from measured ones on average; formation energies were 0.5 eV off for Schottky and Frenkel pairs, nearly all in halides, and a like calculation of neutral oxygen vacancies was 0.8 eV off; those tests had no larger supercell."}, "notes": ["An element's sites are numbered in the order in which the structure lists them. HSE06 often makes so wide a gap too narrow, by a few tenths of an eV or, in the widest, by over 2 eV, so levels may lie further from one edge or both than is given, and one just inside the true gap may be missed. The edges' error also passes into the formation energies of charged states, and of those with a shallow or localised carrier.", "The remaining notes are on the crystal's structure and ground state.", "The gap of an oxide of Zn, Cd, In or tetravalent Sn in r²SCAN is often half the real one."], "caution": "Some of these results are doubtful; see the notes after them.", "structure": {"cell": {"a": 10.424, "b": 5.847, "c": 14.478, "beta": 110.06}, "sites": [["Ba", "4e", 0.0799, 0.2438, 0.4384], ["Ba", "4e", 0.2461, 0.7436, 0.3092], ["In", "4e", 0.0821, 0.2433, 0.1864], ["In", "4e", 0.2729, 0.7496, 0.5701], ["In", "4e", 0.3784, 0.2457, 0.6929], ["In", "4e", 0.4445, 0.2462, 0.4462], ["O", "4e", 0.0089, 0.0175, 0.2677], ["O", "4e", 0.0914, 0.6948, 0.4463], ["O", "4e", 0.1881, 0.0419, 0.6149], ["O", "4e", 0.2155, 0.5069, 0.6543], ["O", "4e", 0.2833, 0.2025, 0.8168], ["O", "4e", 0.367, 0.5755, 0.9803], ["O", "4e", 0.419, 0.0523, 0.065], ["O", "4e", 0.4614, 0.5958, 0.1917]], "relaxed_in": "r²SCAN", "starting_structure": "a calculated one from the Materials Project"}, "values": {"host_band_gap_eV": 2.71, "stable_charges": null, "transition_levels": [{"charges": "+2/+1", "above_valence_band_eV": null, "below_conduction_band_eV": null}, {"charges": "+1/0", "above_valence_band_eV": null, "below_conduction_band_eV": null}], "formation_energy_with_fermi_level_at_valence_band_top_eV": {"+2": -3.75, "+1": null, "0": 1.21}, "formation_energy_with_fermi_level_in_mid_gap_eV": -1.05, "growth_for_these_energies": {"favours_the_defect": "most", "chemical_potentials_from_elements_at_0_K_eV": {"O": -3.07}, "in_equilibrium_with": ["solid In₂O₃ from the Materials Project", "solid InO from Alexandria"]}, "opposite_growth": {"chemical_potentials_from_elements_at_0_K_eV": {"O": -1.1}, "in_equilibrium_with": ["O₂ gas at 1000 K and 1 bar"], "adds_to_formation_energy_eV": 1.97}, "unpaired_electrons": {"+2": 0, "+1": 1, "0": 0}}, "ground_state": {"method": "r²SCAN", "program": "our DFT code", "energy_above_hull_meV_per_atom": 20, "magnetic_order": "none"}, "notes_on_the_results": {"notes": ["Charges from +2 to 0 were calculated, in a supercell of 112 atoms whose images lie 11.7 Å apart. There, at one mean-value k-point, away from Γ, VASP relaxed 18 defect structures with PBEsol, and then, with r²SCAN, the best at each charge that the defect held. A relaxation stops, often at its first step in the second functional, once it is predicted to gain under 4 meV more in the first or 8 meV in the second, and that gain is counted. One that runs out of steps may have up to 50 meV left. The size correction (after Kumagai and Oba) uses a static permittivity of 16 to 33 by axis. Each of three sites of O had its own search through the charges. The numbers here are for the site O2, on which the defect costs least in r²SCAN, to within 0.1 eV, in mid-gap. Of the eight sites that O has, only three were calculated.", "Aligned by the mean electrostatic potential, HSE06's valence-band top lies 0.72 eV below r²SCAN's, and its conduction-band bottom 0.16 eV above r²SCAN's, whose gap is 1.83 eV with the supercell's settings. Unless it is said below, a deep level stays put while those edges move, so its depth changes by that edge's shift.", "With r²SCAN, VASP also relaxed the states that are stable or nearly so in a larger supercell, of 224 atoms whose images lie 14.7 Å apart, and corrected them likewise. That changed their energies by +0.04 eV at +2, +0.03 eV at +1 with the electron trapped and +0.06 eV at 0. The results include those changes, while the structures, the relaxation that follows a capture and any other state's energy are the first cell's. Counting from the valence-band top, the first cell alone gave (+2/+1) at 2.39 eV; (+1/0) at 2.55 eV. Not all of that is settled.", "At a charge of +2, its 2 nearest In (at first 2.15 Å away) move about 0.3 Å outwards. At a charge of 0, its 2 nearest In (at first 2.15 Å away) move by 0.3 to 0.7 Å inwards. At a charge of +1 the defect has the localised electron. 24% of its orbital is on one In, with 25% in all on three O nearby. The In's 5 bonds to O, of 2.03 to 2.33 Å, lengthen by between 0.03 and 0.16 Å. The In moves 0.34 Å relative to those neighbours.", "The following capture's numbers are only for information, and aren't settled, since the energy of one of its two charges isn't. At a charge of +1 the defect can capture a hole from the valence-band top, which frees 2.38 eV. The atoms then move, by 4.9 amu^½ Å in mass-weighted distance, and give 0.97 eV to phonons, so the emission peaks at 1.41 eV. Of that relaxation, 0.28 eV is the correction for the cell's size, mostly for the ions' polarisation beyond it. The motion and its forces are only those within the cell. By the forces that set off that motion, the phonons' mean energy is 40 meV, and so the Huang–Rhys factor is 24. That makes the band 0.47 eV wide at half its height in the cold, and 0.58 eV at 300 K. The two states' parabolas cross 0.51 eV up, which is the classical barrier to capture without light. Any error in HSE06's gap passes into these energies.", "No run was made at a negative charge, since the search stops where PBEsol shows no level of the defect's own for more electrons, so such a state isn't ruled out.", "The levels on the other sites are only for information, and are from r²SCAN's energies in the first supercell, counted from HSE06's valence-band top. On O4 it costs 0.29 eV more in mid-gap, and has (+2/0) unsettled at 2.27 eV. On O8 it costs 0.23 eV more in mid-gap, and has (+2/0) unsettled at 2.26 eV. Another site is within 0.1 eV of the cheapest somewhere in the gap, and its donor and deepest levels may differ from the reported site's by over 0.25 eV, so the real crystal may have both sites' levels. So a lower state on another site may have been missed.", "At a charge of +1 the electron is loosely trapped. In our tests such ones came out up to 1.1 eV deeper than in HSE06, so that charge's energy and levels aren't settled. A separate search, for the crystal's neutral vacancies, which our DFT code relaxed from a learned potential's guesses, found this defect lower without the larger supercell, with a formation energy at the valence-band top of 0.57 eV at a charge of 0, though perhaps on another site. So a stable charge or a level may be missing or wrong here.", "These numbers aren't settled, and are only for information. The charges that came out stable are +2, +1 and 0. With the Fermi level at the valence-band top, the formation energy came out at −1.37 eV at a charge of +1. A localised carrier's energy is from an orbital of the distorted cell without it, and moves with its band edge from r²SCAN to HSE06. Counted from the valence-band top, the runs put the level (+2/+1) at 2.38 eV and the level (+1/0) at 2.58 eV.", "O₂ is taken as no richer than at 1000 K and 1 bar, and all else is at 0 K. With the Fermi level less than 1.88 eV above the valence-band top its energy is below zero, so it would form until it had pushed the Fermi level back.", "The remaining notes are on the crystal's structure and ground state.", "The crystal lies 20 meV per atom above another structure of this formula, one from OQMD in space group P2_1/m."]}, "run_times": {"this_property": ["Our DFT code, r²SCAN single point (56 atoms, 12 k-points): 59 s on 4 vCPUs (Intel Xeon Platinum 8124M).", "Our DFT code, HSE06 single point with band energies (56 atoms, 12 k-points, bands at 7 k-points): 13 min on 32 vCPUs (Intel Xeon).", "Our DFT code, r²SCAN single point with band energies (56 atoms, 30 k-points, bands at 4 k-points): 38 s on 4 vCPUs (Intel Xeon 6975P-C).", "Our DFT code, r²SCAN DFPT Γ-point phonons, permittivity and Born charges with their ground state (56 atoms, 18 k-points, further k-points of its own for the field's response): 10 min on 16 vCPUs (AMD EPYC).", "pydefect, finite-size charge corrections, 33 runs: 2 to 9 s each on 4 vCPUs, summing to 2.1 min.", "Its runs, timed or not, include those on the perfect crystal, and any on an element, but not those behind its hull of competing phases."]}}